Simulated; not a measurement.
{"formula": "UCo2", "space_group": "Fd-3m", "property": "orbital make-up of the electronic states", "method": {"name": "r²SCAN, with Löwdin's projections of the states", "program": "our DFT code", "known_error": "In our tests on 61 crystals, our DFT code and VASP agreed within 0.05 eV on a centre and 1 point on a share nine times in ten, but another choice of orbitals often changes a share by 10 to 60% of itself, and typically moves a centre by 0.1 eV, or by 0.3 for an early metal's d and 0.7 for a metal's p."}, "notes": ["Our DFT code projects the states on free atoms' orbitals, made orthogonal by Löwdin's method, and our own script averages over energy, so counts and shares are approximate.", "A shell's centre is the mean energy of the middle 80% of its filled states, over all its element's atoms, and its marks are the means around their 10% and 90% points. Its count includes its share of the bonds, so a formally empty shell has one too.", "Energies are from the Fermi level, and states are counted down to −12 eV, or −17 for U 6d. A shell may have gaps between its marks, so its centre is a mean and needn't be a level. Weight in a distant band can pull a mark far out, and the centre too.", "In reality the 5f states of U are much changed by spin–orbit coupling and by correlation, which are left out, so their figures are only a rough guide.", "Densities of states are of both spins, and are converged to about 5%, except beside narrow peaks and in dips. Those at the Fermi level are averaged over about 0.1 eV, so beside a steep edge they take in its tail.", "The rest of the states lies in shells that aren't named, such as most elements' outer s, or in no orbital, as between the atoms. Most metals' empty p shells aren't projected on, so their neighbours' counts and shares take in part of that weight.", "The d shell of U is wide enough to take in part of the neighbours' states, so its weight in the filled states and at the Fermi level can be too high.", "The remaining notes are on the crystal's structure and ground state.", "r²SCAN puts the magnetic metals Cr, Fe and Co too low in energy beside many of their compounds, so one that has been made can seem unstable, most of all where that element is among its competing phases.", "A partly filled 5f shell has several states in r²SCAN, and a calculation can end in one that is up to 0.1 eV per atom above the lowest, with another gap and another ranking of the magnetic orders. In our tests, r²SCAN's volumes for metals with moments on uranium ran from 4% too small to 7% too large.", "DFT can miss strong correlation in the 5f bands of uranium, so the real states at the Fermi level may be quite different.", "r²SCAN can give a metal moments that are too large, or that the real one lacks, and can choose the wrong order."], "caution": "The crystal's structure or ground state is in some doubt; see the notes after the results.", "structure": {"origin_choice": 2, "cell": {"a": 6.883}, "sites": [["U", "8a", 0.125, 0.125, 0.125], ["Co", "16d", 0.5, 0.5, 0.5]], "relaxed_in": "r²SCAN", "starting_structure": "a measured one from the Crystallography Open Database"}, "values": {"filled_shells": {"U 6d": {"electrons_per_atom": 3.2, "centre_eV": -3.3, "lower_mark_eV": -5.3, "upper_mark_eV": -1.0}, "U 5f": {"electrons_per_atom": 3.0, "centre_eV": -1.4, "lower_mark_eV": -3.2, "upper_mark_eV": -0.4}, "Co 3d": {"electrons_per_atom": 7.8, "centre_eV": -2.22, "lower_mark_eV": -3.9, "upper_mark_eV": -0.8}}, "states_at_the_fermi_level_per_eV_per_atom": 0.85, "mean_states_per_eV_per_atom_in_ranges_from_the_fermi_level": {"−1.5 to 0 eV": 1.67, "−0.3 to 0 eV": 0.71, "0 to 0.3 eV": 1.4, "0 to 1.5 eV": 2.29}, "shares_at_the_fermi_level_percent": {"U 5f": 40, "Co 3d": 39, "U 6d": 9, "the rest": 12}, "states_at_the_fermi_level_per_eV_per_atom_of_its_element": {"U 6d": 0.22, "U 5f": 1.01, "Co 3d": 0.5}}, "ground_state": {"method": "r²SCAN", "program": "our DFT code", "energy_above_hull_meV_per_atom": 10, "magnetic_order": "ferrimagnetic"}, "notes_on_the_results": {"notes": ["Within 1.5 eV of the Fermi level the density of states, per eV and atom and averaged over about 0.1 eV, is highest (3.35) at +1.00 eV. Within 1.5 eV of the Fermi level it is lowest (0.69) at −0.15 eV.", "The remaining notes are on the crystal's structure and ground state.", "Learned potentials relaxed some other structures of this formula and put them higher, and DFT didn't calculate them, so one may still be lower.", "The ground state's moments on uranium are the spins alone, without the orbital moments that spin–orbit coupling brings. The real moments on uranium, and their order, may be quite different, and in many such metals they vanish."]}, "run_times": {"this_property": ["Our DFT code, r²SCAN single point with density of states (6 atoms, 9×9×9 k-mesh, 17×17×17 k-mesh for the density of states, spin-polarised): 55 s on 4 vCPUs (AMD EPYC)."]}}